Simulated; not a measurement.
{"formula": "CdCON2H4Cl2", "space_group": "P-1", "property": "point defect", "of": {"defect": "Cl vacancy", "site": ["Cl", "2i", 0.2933, 0.5015, 0.6816]}, "method": {"name": "HSE06 supercell at one k-point, with the atoms held where r²SCAN+rVV10 left them after a search in PBEsol, and corrected for its size", "program": "VASP 6.6.1, with our DFT code for the band gap and the permittivities, and pydefect 0.10.1 for the correction", "known_error": "Seven anion vacancies' levels were 0.5 eV from measured ones on average."}, "notes": ["The remaining notes are on the crystal's structure and ground state.", "The gap in r²SCAN+rVV10 is typically 20 to 30% too narrow, by our tests."], "caution": "Some of these results are doubtful; see the notes after them.", "values": {"host_band_gap_eV": 5.25, "stable_charges": [1, -1], "transition_levels": [{"charges": "+1/-1", "above_valence_band_eV": 3.26, "below_conduction_band_eV": 1.99}]}, "structure": {"cell": {"a": 3.739, "b": 8.072, "c": 9.648, "alpha": 76.63, "beta": 85.81, "gamma": 83.45}, "sites": [["Cd", "2i", 0.2633, 0.3823, 0.1828], ["C", "2i", 0.3221, 0.9713, 0.3135], ["O", "2i", 0.2145, 0.1228, 0.3245], ["N", "2i", 0.2288, 0.8386, 0.4151], ["N", "2i", 0.4802, 0.0613, 0.8011], ["H", "2i", 0.0828, 0.8579, 0.5041], ["H", "2i", 0.3343, 0.7182, 0.4134], ["H", "2i", 0.3727, 0.182, 0.801], ["H", "2i", 0.3698, 0.964, 0.8697], ["Cl", "2i", 0.19, 0.695, 0.9894], ["Cl", "2i", 0.2933, 0.5015, 0.6816]], "relaxed_in": "r²SCAN+rVV10", "starting_structure": "a measured one from the Crystallography Open Database"}, "ground_state": {"method": "r²SCAN+rVV10", "program": "our DFT code", "energy_above_hull_meV_per_atom": 11, "magnetic_order": "none"}, "notes_on_the_results": {"notes": ["Charges from +1 to −1 were calculated, in a supercell of 88 atoms whose images lie 10.4 Å apart. There, at one mean-value k-point, away from Γ, VASP relaxed eight defect structures with PBEsol, and then, with r²SCAN+rVV10, the best at each charge that the defect held. A relaxation stops, often at its first step in the second functional, once it is predicted to gain under 4 meV more in the first or 8 meV in the second, and that gain is counted. One that runs out of steps may have up to 50 meV left. The size correction (after Kumagai and Oba) uses a static permittivity of 4.6 to 6.9 by axis. Of two sites it is on the one that is lowest at a charge of +1, by 0.03 eV in PBEsol. Its other charges were started only there, and on another site its levels may differ.", "VASP then ran HSE06 on three of the defect's structures and on the perfect cell, with the atoms held. Those are the states that were stable in r²SCAN or might become so, and the hybrid hasn't tested any other charge. The valence-band top is the perfect cell's highest level, moved by r²SCAN's step from its k-point to the true top, and the gap of 5.3 eV is HSE06's by our DFT code.", "As the Fermi level rises through the gap, the defect's charge goes from +1 to −1. (+1/−1) lies 3.26 eV above the valence-band top and 1.99 eV below the conduction-band bottom. It takes more than one electron at once (negative U), and there the charge 0 lies 0.29 eV higher.", "Counting from the valence-band top, the study from r²SCAN+rVV10's energies, in the same gap, has (+1/−1) at 3.17 eV.", "At a charge of +1, its 3 nearest H (at first 2.43 to 2.77 Å away) move about 0.05 Å outwards, and its 2 nearest Cd (at first 2.57 Å away) move about 0.35 Å outwards. At a charge of −1, its 3 nearest H (at first 2.43 to 2.77 Å away) move about 0.05 Å outwards, and its 2 nearest Cd (at first 2.57 Å away) move about 0.8 Å inwards.", "HSE06 often makes so wide a gap too narrow, by a few tenths of an eV or, in the widest, by over 2 eV, so levels may lie further from one edge or both than is given, and one just inside the true gap may be missed."]}, "run_times": {"this_property": ["Our DFT code, r²SCAN single point (22 atoms, 36 k-points): 17 s on 4 vCPUs (AMD EPYC).", "Our DFT code, r²SCAN single point (22 atoms, 144 k-points): 12 s on 16 vCPUs (AMD EPYC).", "Our DFT code, r²SCAN single point with band energies, 2 runs (22 atoms, 36 k-points): 7 s (bands at 29 k-points) and 14 s (bands at 131 k-points) on 16 vCPUs (AMD EPYC).", "Our DFT code, HSE06 single point with band energies (22 atoms, 20 k-points, bands at 2 k-points): 46 s on 16 vCPUs (AMD EPYC).", "Our DFT code, r²SCAN single point with band energies (22 atoms, 96 k-points, bands at 4 k-points): 9 s on 16 vCPUs (AMD EPYC).", "Our DFT code, r²SCAN DFPT Γ-point phonons, permittivity and Born charges with their ground state (22 atoms, 36 k-points, further k-points of its own for the field's response): 41 s on 16 vCPUs (AMD EPYC).", "pydefect, finite-size charge corrections, 9 runs: 2 to 4 s each on 4 vCPUs, summing to 25 s.", "Its runs, timed or not, include those on the perfect crystal, and the semilocal search for the defect's structures."]}}